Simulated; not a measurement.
{"formula": "Mg2ZnSe2S", "space_group": "Cmc2_1", "property": "Pockels effect", "method": {"name": "r²SCAN perturbation theory for χ⁽²⁾, the Raman tensors, the Born charges and the vibrations at Γ, in a clamped cell at 0 K and at low optical frequency", "program": "The DFT code for χ⁽²⁾, the Raman tensors and the refractive indices for the vibrations, the Born charges and the clamped permittivity for the crystal's structure, with our own scripts for combining those by Veithen, Gonze and Ghosez's formula", "known_error": "In our tests on ten bulk crystals with gaps over 1.5 eV in r²SCAN, a main entry was typically 16% from the measured one and 0.6 to 1.3 times it, but three or four times off against films of AlN and GaN, and other entries were rougher."}, "notes": ["r is in Voigt's notation, with x, y and z along a, b and c. Symmetry gives the entries that aren't listed, and all change sign in the inverted crystal.", "Each largest value is over all polarisations of the light and directions of the field. The field's sense, which isn't given, is the one that makes r positive, and its parts' signs follow that.", "A field E changes the refractive index n by −n³rE/2.", "The remaining notes are on the crystal's structure and ground state.", "The gap in r²SCAN is typically 20 to 30% too narrow, by our tests."], "structure": {"cell": {"a": 12.335, "b": 7.063, "c": 6.575}, "sites": [["Mg", "8b", 0.1598, 0.1744, 0], ["Zn", "4a", 0, 0.3483, 0.4813], ["Se", "8b", 0.1596, 0.1752, 0.6086], ["S", "4a", 0, 0.3472, 0.1233]], "relaxed_in": "r²SCAN", "starting_structure": "a calculated one from the Alexandria database"}, "values": {"largest_r_pm_per_V": 0.33, "largest_n3r_pm_per_V": 3.22, "largest_n3r_over_the_permittivity_along_the_field_pm_per_V": 0.44, "of_the_largest_r": {"light_polarised": "at θ = 53° from z and φ = 90° from x", "field": "at θ = 56° from z and φ = 90° from x", "electrons_part_pm_per_V": 0.34, "ions_part_pm_per_V": -0.01, "clamped_permittivity_along_the_field": 7.37, "vibrations_that_give_most": [{"frequency_cm-1": 279, "part_pm_per_V": -0.19, "kinetic_energy": "78% on Mg and 19% on Se"}, {"frequency_cm-1": 327, "part_pm_per_V": 0.09, "kinetic_energy": "51% on Mg and 47% on S"}, {"frequency_cm-1": 264, "part_pm_per_V": 0.06, "kinetic_energy": "76% on Mg and 23% on Se"}]}, "r_pm_per_V": {"r42": -0.28, "r23": -0.27, "r13": -0.23, "r51": -0.21, "r33": -0.02}, "electrons_parts_pm_per_V": {"r42": -0.43, "r23": -0.44, "r13": -0.41, "r51": -0.4, "r33": 0.8}, "ions_parts_pm_per_V": {"r42": 0.14, "r23": 0.16, "r13": 0.17, "r51": 0.19, "r33": -0.82}, "refractive_indices_for_light_polarised": {"along a": 2.149, "along b": 2.139, "along c": 2.166}}, "ground_state": {"method": "r²SCAN", "program": "dft", "energy_above_hull_meV_per_atom": 30, "magnetic_order": "none"}, "notes_on_the_results": {"notes": ["The electrons' response keeps r²SCAN's own gap, which is about 3.1 eV on its k-mesh, though a mesh can miss the band edges. The cell is clamped, as above its acoustic resonances, so the part that a piezoelectric strain adds is left out.", "The product n³r is largest for about the same light and field as r.", "The ratio of n³r to the clamped permittivity along the field is largest for about the same light and field as r.", "The structure was relaxed with older ones. The vibrations and the Born charges have the older ones too."]}, "run_times": {"this_property": ["r²SCAN DFPT Γ-point phonons, permittivity and Born charges with their ground state (12 atoms, 36 k-points, further k-points of its own for the field's response): 40 s on 16 vCPUs (AMD EPYC).", "r²SCAN DFPT Raman tensors and χ⁽²⁾ with their ground state (12 atoms, 3×3×3 k-mesh, further k-points of its own for the field's response): 3.4 min on 16 vCPUs (Intel Xeon).", "Together these used 66 vCPU-minutes."]}}